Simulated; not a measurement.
{"formula": "C12H13N3", "space_group": "P-1", "property": "effective masses", "method": {"name": "r²SCAN+rVV10 without spin–orbit coupling or phonons, as the bare bands' conductivity masses, averaged over each edge's carriers at 300 K", "program": "The DFT code and BoltzTraP2 26.3.1"}, "notes": ["A carrier's mass is the harmonic mean over directions.", "The distance to the next band is the least at one k-point, among the states within 0.1 eV of the edge.", "A density-of-states mass gives the effective density of states at 300 K, and can lie under the conductivity mass where a band isn't parabolic.", "Values are capped at 50 mₑ. A heavier mass is only rough, and the interpolation's noise can make it far too light.", "The remaining notes are on the crystal's structure and ground state.", "In a crystal of molecules, the gap in r²SCAN+rVV10 was typically 35 to 45% narrower than by G₀W₀ in our tests."], "values": {"electron_mass_mₑ": 3.9, "electron_masses_by_direction_mₑ": {"at 14° from [10−1]": 3.0, "at 19° from the normal to the bc plane": 3.9, "at 5° from b": 5.6}, "electron_density_of_states_mass_mₑ": 3.3, "effective_density_of_conduction_states_at_300_K_per_cm3": 1.5e+20, "conduction_bottom_at": "Γ", "distance_to_the_next_conduction_band_eV": 0.34, "hole_mass_mₑ": 6.9, "hole_masses_by_direction_mₑ": {"along a": 2.5, "at 12° from the normal to the ac plane": 45, "at 3° from the normal to the ab plane": "over 50"}, "hole_density_of_states_mass_mₑ": 8.0, "effective_density_of_valence_states_at_300_K_per_cm3": 5.7e+20, "valence_top_at": "Γ", "distance_to_the_next_valence_band_eV": 0.18}, "structure": {"cell": {"a": 6.811, "b": 7.425, "c": 10.209, "alpha": 98.21, "beta": 92.22, "gamma": 103.1}, "sites": [["C", "2i", 0.1192, 0.01, 0.3291], ["C", "2i", 0.1541, 0.2139, 0.1122], ["C", "2i", 0.1786, 0.2183, 0.3547], ["C", "2i", 0.2089, 0.3135, 0.4818], ["C", "2i", 0.2347, 0.5148, 0.7475], ["C", "2i", 0.2612, 0.5106, 0.5079], ["C", "2i", 0.2699, 0.5062, 0.2703], ["C", "2i", 0.2781, 0.6102, 0.6393], ["C", "2i", 0.2993, 0.6029, 0.3971], ["C", "2i", 0.3091, 0.6067, 0.1544], ["C", "2i", 0.3297, 0.8062, 0.6627], ["C", "2i", 0.3324, 0.149, 0.0526], ["H", "2i", 0.0367, 0.0417, 0.7133], ["H", "2i", 0.0266, 0.096, 0.1148], ["H", "2i", 0.1038, 0.3072, 0.0524], ["H", "2i", 0.1318, 0.9582, 0.4228], ["H", "2i", 0.1668, 0.6201, 0.1078], ["H", "2i", 0.1937, 0.2332, 0.5629], ["H", "2i", 0.2175, 0.9517, 0.2621], ["H", "2i", 0.2968, 0.0995, 0.9465], ["H", "2i", 0.3566, 0.7533, 0.4096], ["H", "2i", 0.3704, 0.037, 0.0994], ["H", "2i", 0.3845, 0.5343, 0.0791], ["H", "2i", 0.4054, 0.7451, 0.1891], ["H", "2i", 0.4666, 0.2641, 0.0635], ["N", "2i", 0.1977, 0.432, 0.8357], ["N", "2i", 0.2014, 0.3151, 0.2493], ["N", "2i", 0.3722, 0.9693, 0.6792]], "relaxed_in": "r²SCAN+rVV10", "starting_structure": "a measured one from the Crystallography Open Database"}, "ground_state": {"method": "r²SCAN+rVV10", "program": "dft", "energy_above_hull_meV_per_atom": 190, "magnetic_order": "none"}, "notes_on_the_results": {"notes": ["Holes, whose edge lies at Γ: 2.51 mₑ along a, 45.2 at 12° from the normal to the ac plane and 64 at 3° from the normal to the ab plane, with a harmonic mean of 6.87. Their density-of-states mass, with all bands and valleys, is 8.00 mₑ. At the edge's own wavevector, the next band lies 0.30 eV lower. Among the states within 0.1 eV of the edge, that vertical distance falls to about 0.18 eV."], "on_the_method": {"known_error": "We have no test on crystals of molecules or on bands as narrow as its electrons' and holes', whose masses depend strongly on the functional, and whose real carriers often hop as small polarons."}}, "run_times": {"this_property": ["r²SCAN+rVV10 single point with band energies, 4 runs (56 atoms, 24 k-points): from 17 s (bands at 61 k-points) to 40 s (bands at 320 k-points) on 16 vCPUs (AMD EPYC), summing to 1.9 min.", "BoltzTraP2, band interpolation and Boltzmann transport (56 atoms, 4 bands, 321 irreducible k-points): 3 s on 4 vCPUs (AMD EPYC).", "Together these used 31 vCPU-minutes."]}}